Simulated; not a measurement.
{"formula": "FeH10C8O12", "space_group": "P-1", "property": "infrared spectrum", "method": {"name": "r²SCAN+U+rVV10 (U = 2.5 eV on Fe), from the harmonic vibrations at Γ and the Born charges, with those charges from Berry phases, and with the electronic permittivity in HSE06", "program": "dft", "known_error": "In our tests of r²SCAN on 200 measured infrared and Raman lines of 41 crystals, half of the frequencies were within 1.6% and nine in ten within 7%, soft ones worst, but no intensity was compared with a measurement; none of those tests was on a magnet."}, "notes": ["In our tests HSE06's electronic permittivity was 5% below the measured one in MnO, and 7 to 25% below PBEsol+U's in four oxides.", "By symmetry, the optical modes are 42Ag, seen in Raman spectra alone; and 48Au, seen in infrared spectra alone.", "Only a few kinds of bond are examined in naming a mode's motion, so it may also stretch others.", "The lines are at their harmonic, transverse frequencies, and a negative one is imaginary. Stability away from Γ wasn't calculated. Intensities are areas, averaged over directions and for a mole of the formula as it's written. A relative one has the largest as 100, and is null where symmetry forbids the line. Only the main shares of the kinetic energy are given.", "The remaining notes are on the crystal's structure and ground state.", "In our tests on oxides, the gap in r²SCAN with a U missed measured ones by 0.5 eV on average, and was about as often too wide as too narrow.", "r²SCAN+U+rVV10 can choose the wrong magnetic order, or give one to a crystal that really has none."], "caution": "Some of these results are doubtful; see the notes after them.", "structure": {"cell": {"a": 5.064, "b": 7.255, "c": 8.744, "alpha": 65.12, "beta": 76.65, "gamma": 75.45}, "sites": [["Fe", "1a", 0, 0, 0], ["H", "1b", 0, 0, 0.5], ["H", "1g", 0, 0.5, 0.5], ["H", "2i", 0.0998, 0.3822, 0.8551], ["H", "2i", 0.1837, 0.2981, 0.0358], ["H", "2i", 0.2339, 0.8301, 0.2807], ["H", "2i", 0.4635, 0.7833, 0.1375], ["C", "2i", 0.3287, 0.3173, 0.281], ["C", "2i", 0.365, 0.7973, 0.5667], ["C", "2i", 0.3693, 0.3327, 0.436], ["C", "2i", 0.3975, 0.818, 0.7201], ["O", "2i", 0.1408, 0.3794, 0.1929], ["O", "2i", 0.1829, 0.8749, 0.4664], ["O", "2i", 0.2024, 0.2607, 0.9362], ["O", "2i", 0.2269, 0.4152, 0.5374], ["O", "2i", 0.2648, 0.9172, 0.8067], ["O", "2i", 0.2624, 0.8084, 0.1744]], "relaxed_in": "r²SCAN+U+rVV10 (U = 2.5 eV on Fe)", "starting_structure": "a measured one from the Crystallography Open Database"}, "values": {"infrared_active_lines": 48, "strongest_line_cm-1": null, "as_calculated_for_the_unstable_structure": {"strongest_line_cm-1": null, "its_intensity_km_per_mol": null, "total_intensity_km_per_mol": 59416, "highest_polar_longitudinal_frequency_cm-1": 3496, "lines": [{"frequency_cm-1": -720, "symmetry": "Au", "relative_intensity": 100, "raman_active": false, "kinetic_energy": "H 84%"}, {"frequency_cm-1": -50, "symmetry": "Au", "relative_intensity": 3, "raman_active": false, "kinetic_energy": "O 48%, H 27%"}, {"frequency_cm-1": 77, "symmetry": "Au", "relative_intensity": 0, "raman_active": false, "kinetic_energy": "O 56%, Fe 25%, C 16%"}, {"frequency_cm-1": 96, "symmetry": "Au", "relative_intensity": 0, "raman_active": false, "kinetic_energy": "O 62%, Fe 22%"}, {"frequency_cm-1": 102, "symmetry": "Ag", "relative_intensity": null, "raman_active": true, "kinetic_energy": "O 78%, C 20%"}, {"frequency_cm-1": 104, "symmetry": "Ag", "relative_intensity": null, "raman_active": true, "kinetic_energy": "O 70%, C 30%"}, {"frequency_cm-1": 119, "symmetry": "Ag", "relative_intensity": null, "raman_active": true, "kinetic_energy": "O 70%, C 29%"}, {"frequency_cm-1": 121, "symmetry": "Au", "relative_intensity": 0, "raman_active": false, "kinetic_energy": "O 74%"}, {"frequency_cm-1": 134, "symmetry": "Ag", "relative_intensity": null, "raman_active": true, "kinetic_energy": "O 91%"}, {"frequency_cm-1": 136, "symmetry": "Au", "relative_intensity": 0, "raman_active": false, "kinetic_energy": "O 71%"}, {"frequency_cm-1": 147, "symmetry": "Au", "relative_intensity": 0, "raman_active": false, "kinetic_energy": "O 82%"}, {"frequency_cm-1": 150, "symmetry": "Ag", "relative_intensity": null, "raman_active": true, "kinetic_energy": "O 74%, C 23%"}, {"frequency_cm-1": 160, "symmetry": "Ag", "relative_intensity": null, "raman_active": true, "kinetic_energy": "O 80%, C 19%"}, {"frequency_cm-1": 166, "symmetry": "Au", "relative_intensity": 0, "raman_active": false, "kinetic_energy": "O 81%"}, {"frequency_cm-1": 181, "symmetry": "Au", "relative_intensity": 0, "raman_active": false, "kinetic_energy": "O 64%, Fe 25%"}, {"frequency_cm-1": 181, "symmetry": "Ag", "relative_intensity": null, "raman_active": true, "kinetic_energy": "O 92%"}, {"frequency_cm-1": 198, "symmetry": "Ag", "relative_intensity": null, "raman_active": true, "kinetic_energy": "O 79%"}, {"frequency_cm-1": 217, "symmetry": "Au", "relative_intensity": 0, "raman_active": false, "kinetic_energy": "Fe 49%, O 42%"}, {"frequency_cm-1": 232, "symmetry": "Au", "relative_intensity": 0, "raman_active": false, "kinetic_energy": "O 59%, C 29%"}, {"frequency_cm-1": 238, "symmetry": "Ag", "relative_intensity": null, "raman_active": true, "kinetic_energy": "O 85%"}, {"frequency_cm-1": 257, "symmetry": "Au", "relative_intensity": 0, "raman_active": false, "kinetic_energy": "O 82%"}, {"frequency_cm-1": 263, "symmetry": "Au", "relative_intensity": 0, "raman_active": false, "kinetic_energy": "O 66%, C 28%"}, {"frequency_cm-1": 265, "symmetry": "Ag", "relative_intensity": null, "raman_active": true, "kinetic_energy": "O 71%, C 25%"}, {"frequency_cm-1": 270, "symmetry": "Ag", "relative_intensity": null, "raman_active": true, "kinetic_energy": "O 69%, C 26%"}, {"frequency_cm-1": 290, "symmetry": "Ag", "relative_intensity": null, "raman_active": true, "kinetic_energy": "O 70%, C 26%"}, {"frequency_cm-1": 299, "symmetry": "Au", "relative_intensity": 0, "raman_active": false, "kinetic_energy": "O 67%, Fe 15%"}, {"frequency_cm-1": 312, "symmetry": "Ag", "relative_intensity": null, "raman_active": true, "kinetic_energy": "O 88%"}, {"frequency_cm-1": 319, "symmetry": "Au", "relative_intensity": 0, "raman_active": false, "kinetic_energy": "O 79%"}, {"frequency_cm-1": 343, "symmetry": "Au", "relative_intensity": 0, "raman_active": false, "kinetic_energy": "O 78%"}, {"frequency_cm-1": 364, "symmetry": "Ag", "relative_intensity": null, "raman_active": true, "kinetic_energy": "O 76%, C 16%"}, {"frequency_cm-1": 406, "symmetry": "Au", "relative_intensity": 2, "raman_active": false, "kinetic_energy": "O 71%"}, {"frequency_cm-1": 414, "symmetry": "Ag", "relative_intensity": null, "raman_active": true, "kinetic_energy": "O 90%"}, {"frequency_cm-1": 439, "symmetry": "Au", "relative_intensity": 3, "raman_active": false, "kinetic_energy": "O 49%, H 45%"}, {"frequency_cm-1": 456, "symmetry": "Au", "relative_intensity": 0, "raman_active": false, "kinetic_energy": "O 69%, Fe 19%"}, {"frequency_cm-1": 546, "symmetry": "Ag", "relative_intensity": null, "raman_active": true, "kinetic_energy": "O 80%, C 17%"}, {"frequency_cm-1": 579, "symmetry": "Ag", "relative_intensity": null, "raman_active": true, "kinetic_energy": "H 87%"}, {"frequency_cm-1": 620, "symmetry": "Au", "relative_intensity": 0, "raman_active": false, "kinetic_energy": "H 86%"}, {"frequency_cm-1": 631, "symmetry": "Ag", "relative_intensity": null, "raman_active": true, "kinetic_energy": "C 59%, O 40%"}, {"frequency_cm-1": 634, "symmetry": "Au", "relative_intensity": 0, "raman_active": false, "kinetic_energy": "C 77%"}, {"frequency_cm-1": 640, "symmetry": "Au", "relative_intensity": 0, "raman_active": false, "kinetic_energy": "C 83%"}, {"frequency_cm-1": 640, "symmetry": "Ag", "relative_intensity": null, "raman_active": true, "kinetic_energy": "C 77%, O 20%"}, {"frequency_cm-1": 646, "symmetry": "Ag", "relative_intensity": null, "raman_active": true, "kinetic_energy": "O 52%, C 41%"}, {"frequency_cm-1": 654, "symmetry": "Au", "relative_intensity": 0, "raman_active": false, "kinetic_energy": "O 68%, C 24%"}, {"frequency_cm-1": 671, "symmetry": "Ag", "relative_intensity": null, "raman_active": true, "kinetic_energy": "H 90%"}, {"frequency_cm-1": 675, "symmetry": "Au", "relative_intensity": 3, "raman_active": false, "kinetic_energy": "H 84%"}, {"frequency_cm-1": 698, "symmetry": "Ag", "relative_intensity": null, "raman_active": true, "kinetic_energy": "O 70%, C 28%"}, {"frequency_cm-1": 739, "symmetry": "Au", "relative_intensity": 0, "raman_active": false, "kinetic_energy": "O 60%, H 23%, C 18%"}, {"frequency_cm-1": 757, "symmetry": "Au", "relative_intensity": 2, "raman_active": false, "kinetic_energy": "H 76%, O 19%"}, {"frequency_cm-1": 765, "symmetry": "Ag", "relative_intensity": null, "raman_active": true, "kinetic_energy": "H 70%, O 23%"}, {"frequency_cm-1": 786, "symmetry": "Ag", "relative_intensity": null, "raman_active": true, "kinetic_energy": "O 43%, H 40%, C 17%"}, {"frequency_cm-1": 790, "symmetry": "Ag", "relative_intensity": null, "raman_active": true, "kinetic_energy": "C 60%, O 20%, H 20%"}, {"frequency_cm-1": 791, "symmetry": "Au", "relative_intensity": 0, "raman_active": false, "kinetic_energy": "C 95%"}, {"frequency_cm-1": 797, "symmetry": "Ag", "relative_intensity": null, "raman_active": true, "kinetic_energy": "H 56%, C 35%"}, {"frequency_cm-1": 821, "symmetry": "Au", "relative_intensity": 0, "raman_active": false, "kinetic_energy": "H 88%"}, {"frequency_cm-1": 846, "symmetry": "Au", "relative_intensity": 0, "raman_active": false, "kinetic_energy": "C 79%"}, {"frequency_cm-1": 875, "symmetry": "Ag", "relative_intensity": null, "raman_active": true, "kinetic_energy": "C 72%, O 23%"}, {"frequency_cm-1": 914, "symmetry": "Au", "relative_intensity": 1, "raman_active": false, "kinetic_energy": "H 95%"}, {"frequency_cm-1": 935, "symmetry": "Ag", "relative_intensity": null, "raman_active": true, "kinetic_energy": "H 95%"}, {"frequency_cm-1": 956, "symmetry": "Ag", "relative_intensity": null, "raman_active": true, "kinetic_energy": "H 90%"}, {"frequency_cm-1": 967, "symmetry": "Au", "relative_intensity": 2, "raman_active": false, "kinetic_energy": "H 92%"}, {"frequency_cm-1": 1078, "symmetry": "Au", "relative_intensity": 0, "raman_active": false, "kinetic_energy": "C 74%, O 24%"}, {"frequency_cm-1": 1089, "symmetry": "Ag", "relative_intensity": null, "raman_active": true, "kinetic_energy": "C 80%, O 19%"}, {"frequency_cm-1": 1096, "symmetry": "Au", "relative_intensity": 1, "raman_active": false, "kinetic_energy": "C 72%, O 26%"}, {"frequency_cm-1": 1117, "symmetry": "Ag", "relative_intensity": null, "raman_active": true, "kinetic_energy": "C 69%, O 30%"}, {"frequency_cm-1": 1139, "symmetry": "Au", "relative_intensity": 0, "raman_active": false, "kinetic_energy": "C 84%"}, {"frequency_cm-1": 1170, "symmetry": "Ag", "relative_intensity": null, "raman_active": true, "kinetic_energy": "C 83%, O 17%"}, {"frequency_cm-1": 1225, "symmetry": "Au", "relative_intensity": 1, "raman_active": false, "kinetic_energy": "H 96%"}, {"frequency_cm-1": 1244, "symmetry": "Au", "relative_intensity": 0, "raman_active": false, "kinetic_energy": "H 96%"}, {"frequency_cm-1": 1524, "symmetry": "Ag", "relative_intensity": null, "raman_active": true, "kinetic_energy": "C 74%, O 25%"}, {"frequency_cm-1": 1568, "symmetry": "Au", "relative_intensity": 7, "raman_active": false, "kinetic_energy": "C 59%, H 23%, O 18%"}, {"frequency_cm-1": 1601, "symmetry": "Ag", "relative_intensity": null, "raman_active": true, "kinetic_energy": "C 67%, O 25%"}, {"frequency_cm-1": 1612, "symmetry": "Au", "relative_intensity": 5, "raman_active": false, "kinetic_energy": "H 59%, C 25%, O 17%"}, {"frequency_cm-1": 1629, "symmetry": "Au", "relative_intensity": 2, "raman_active": false, "kinetic_energy": "H 82%"}, {"frequency_cm-1": 1643, "symmetry": "Ag", "relative_intensity": null, "raman_active": true, "kinetic_energy": "C 60%, O 25%, H 15%"}, {"frequency_cm-1": 1653, "symmetry": "Au", "relative_intensity": 4, "raman_active": false, "kinetic_energy": "C 60%, O 20%, H 20%"}, {"frequency_cm-1": 1656, "symmetry": "Au", "relative_intensity": 4, "raman_active": false, "kinetic_energy": "H 78%"}, {"frequency_cm-1": 1667, "symmetry": "Ag", "relative_intensity": null, "raman_active": true, "kinetic_energy": "H 89%"}, {"frequency_cm-1": 1670, "symmetry": "Au", "relative_intensity": 1, "raman_active": false, "kinetic_energy": "H 64%, C 23%"}, {"frequency_cm-1": 1681, "symmetry": "Au", "relative_intensity": 3, "raman_active": false, "kinetic_energy": "H 66%, C 24%"}, {"frequency_cm-1": 1703, "symmetry": "Ag", "relative_intensity": null, "raman_active": true, "kinetic_energy": "H 75%"}, {"frequency_cm-1": 1836, "symmetry": "Au", "relative_intensity": 0, "raman_active": false, "kinetic_energy": "C 77%, O 21%"}, {"frequency_cm-1": 1841, "symmetry": "Ag", "relative_intensity": null, "raman_active": true, "kinetic_energy": "C 77%, O 23%"}, {"frequency_cm-1": 3130, "symmetry": "Ag", "relative_intensity": null, "raman_active": true, "kinetic_energy": "H 93%", "motion": "stretches O–H"}, {"frequency_cm-1": 3137, "symmetry": "Au", "relative_intensity": 18, "raman_active": false, "kinetic_energy": "H 94%", "motion": "stretches O–H"}, {"frequency_cm-1": 3235, "symmetry": "Ag", "relative_intensity": null, "raman_active": true, "kinetic_energy": "H 94%", "motion": "stretches O–H"}, {"frequency_cm-1": 3260, "symmetry": "Au", "relative_intensity": 16, "raman_active": false, "kinetic_energy": "H 94%", "motion": "stretches O–H"}, {"frequency_cm-1": 3437, "symmetry": "Ag", "relative_intensity": null, "raman_active": true, "kinetic_energy": "H 95%", "motion": "stretches O–H"}, {"frequency_cm-1": 3446, "symmetry": "Au", "relative_intensity": 11, "raman_active": false, "kinetic_energy": "H 94%", "motion": "stretches O–H"}, {"frequency_cm-1": 3460, "symmetry": "Au", "relative_intensity": 8, "raman_active": false, "kinetic_energy": "H 94%", "motion": "stretches O–H"}, {"frequency_cm-1": 3472, "symmetry": "Ag", "relative_intensity": null, "raman_active": true, "kinetic_energy": "H 94%", "motion": "stretches O–H"}]}}, "ground_state": {"method": "r²SCAN+U+rVV10", "program": "dft", "energy_above_hull_meV_per_atom": 195, "magnetic_order": "ferromagnetic", "kind_of_order_is_decided_in_this_method": false}, "notes_on_the_results": {"notes": ["The mode at 720i cm⁻¹ would give the strongest line if its frequency were real. No line or strength counts as a value, since the structure is unstable.", "The Born charges, as means over directions and each element's atoms, are 2.37 for Fe, 0.80 for H, 0.96 for C and −1.50 for O. A line's dipole needn't follow from the mean Born charges, since their principal values run from −0.12 to 3.55 for H, from −1.17 to 3.73 for C and from −4.01 to −0.44 for O.", "An imaginary frequency means that in r²SCAN+U+rVV10 the crystal would distort along that vibration. Moving the atoms along the vibration at 720i cm⁻¹ would lower the space group to P1.", "A proton lies in a short hydrogen bond, which harmonic vibrations describe poorly.", "The remaining notes are on the crystal's structure and ground state.", "Its volume ends 5% smaller than in the measured structure from which it began. The calculation leaves out thermal and zero-point expansion.", "The magnetic order is undecided, since the lowest states are too close to rank with confidence."]}, "run_times": {"this_property": ["r²SCAN+U+rVV10 finite-difference Γ-point phonons with their ground state (31 atoms, 64 k-points, spin-polarised): 28 min on 16 vCPUs (AMD EPYC).", "r²SCAN+U+rVV10 single point with Berry-phase polarisation, 94 runs (31 atoms, 96 k-points, spin-polarised): 15 to 45 s each on 16 vCPUs, summing to 51 min.", "HSE06 single point (31 atoms, 18 k-points, spin-polarised): 7.0 min on 16 vCPUs (AMD EPYC).", "HSE06 DFPT permittivity and Born charges with their ground state (31 atoms, 18 k-points, further k-points of its own for the field's response, spin-polarised): 4.2 min on 32 vCPUs (AMD EPYC).", "Together these used 25 vCPU-hours."]}}